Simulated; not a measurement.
{"formula": "In2SeS2", "space_group": "I4_1md", "property": "electric field gradients and quadrupole couplings", "method": {"name": "r²SCAN+rVV10", "program": "dft", "known_error": "In our tests on 74 crystals, 83 quadrupole couplings of various elements lay typically 10% from the measured ones, and within 25% four times in five, though small ones can be far off."}, "notes": ["The gradients are for atoms at rest. Vzz is the tensor's principal value of largest size. A coupling is the size of eQVzz/h, for the isotope's tabulated quadrupole moment Q (Stone, IAEA, INDC(NDS)-0833, 2021).", "Spin–orbit coupling is left out, which can move the gradients at and beside In. In our tests it moved some heavy elements' by next to nothing, and Bi's in Bi₂Se₃ by over half.", "The remaining notes are on the crystal's structure and ground state.", "The gap in r²SCAN+rVV10 is typically 20 to 30% too narrow, by our tests."], "structure": {"cell": {"a": 7.323, "c": 11.256}, "sites": [["In", "8b", 0, 0.2339, 0], ["Se", "4a", 0, 0, 0.6068], ["S", "8b", 0, 0.2498, 0.2192]], "relaxed_in": "r²SCAN+rVV10", "starting_structure": "a calculated one, made by putting other elements into a structure from the Materials Project or the Crystallography Open Database and relaxing it with the learned potential PET-OMat"}, "values": {"sites": {"In": {"Vzz_1e21_V_per_m2": -9.55, "asymmetry": 0.66, "Vzz_axis": "towards a neighbouring Se", "isotope": "115In", "quadrupole_coupling_size_MHz": 178, "highest_NQR_line_MHz": 28.6}, "Se": {"Vzz_1e21_V_per_m2": -35.0, "asymmetry": 0.22}, "S": {"Vzz_1e21_V_per_m2": -4.62, "asymmetry": 0.34, "isotope": "33S", "quadrupole_coupling_size_MHz": 7.76, "highest_NQR_line_MHz": 3.95}}}, "ground_state": {"method": "r²SCAN+rVV10", "program": "dft", "energy_above_hull_meV_per_atom": 70, "magnetic_order": "none"}, "notes_on_the_results": {"notes": ["By Löwdin's projections, In's p orbital along the axis of Vzz holds 0.55 electrons, and the two across it 0.49 each on average. These counts move charge from anions to cations, so they compare only between sites with like neighbours, and to about 0.03 electron. So small an imbalance says little about the gradient."]}, "run_times": {"this_property": ["r²SCAN+rVV10 single point with electric field gradients (10 atoms, 5×5×5 k-mesh): 16 s on 4 vCPUs (AMD EPYC).", "r²SCAN+rVV10 single point (10 atoms, 5×5×5 k-mesh): 19 s on 4 vCPUs (AMD EPYC).", "Together these used 2.3 vCPU-minutes."]}}